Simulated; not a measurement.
{"formula": "MgGaSnS4", "space_group": "Imma", "property": "relaxed structure and formation energy", "method": {"name": "r²SCAN", "program": "dft", "known_error": "On compounds other than oxides and halides in our tests, it missed measured formation enthalpies by 0.06 eV per atom and volumes by 1.6% on average. Its competing phases and elements may have used any of our builds. Put on one zero, their energies agreed within 0.13 meV per atom in nine of ten, but about one magnetic run in fifty ended in another state."}, "notes": ["A learned potential took the relaxation's first steps, and DFT finished it. No distortion of lower symmetry was looked for, except any that an order of spins or orbitals brings, so the crystal may be unstable against one.", "The values with spin–orbit coupling rest on a further run, with no atom moved. All the others leave it out.", "The hull is built from a list of measured and predicted phases of these elements, in the same method. Most of those were relaxed by a learned potential and then loosely by DFT, which in a few left the potential's cell as it was.", "The states at the Fermi level are averaged over about 0.1 eV.", "A label such as S1 counts that element's sites, in the structure's order.", "Our list of phases has no other structure of this formula, so none was compared."], "structure": {"cell": {"a": 7.38, "b": 7.549, "c": 10.638}, "sites": [["Mg", "4a", 0, 0, 0], ["Ga", "4e", 0, 0.25, 0.6203], ["Sn", "4c", 0.25, 0.25, 0.25], ["S", "8h", 0, 0.0058, 0.7551], ["S", "8i", 0.2409, 0.25, 0.0001]], "relaxed_in": "r²SCAN", "before_relaxation": {"source": "a calculated one from the Alexandria database", "space_group": "Imma", "cell": {"a": 7.442, "b": 7.623, "c": 10.717}, "sites": [["Mg", "4a", 0, 0, 0], ["Ga", "4e", 0, 0.25, 0.6203], ["Sn", "4c", 0.25, 0.25, 0.25], ["S", "8h", 0, 0.0052, 0.7552], ["S", "8i", 0.2395, 0.25, 0.0001]]}}, "values": {"formation_energy_eV_per_atom": -0.863, "energy_above_hull_meV_per_atom": 94, "cohesive_energy_eV_per_atom": 3.67, "band_gap_eV": 0.0, "states_at_fermi_level_per_eV_per_atom": 0.24, "unenhanced_sommerfeld_coefficient_mJ_per_K2_per_mol_of_atoms": 0.56, "density_g_per_cm3": 3.82, "volume_Å3_per_atom": 21.17, "magnetic_order": "none", "formation_energy_with_spin_orbit_eV_per_atom": -0.859, "band_gap_with_spin_orbit_eV": 0.0, "states_at_fermi_level_with_spin_orbit_per_eV_per_atom": 0.24, "dimensions_of_bonding": 3, "is_polar": false, "nearest_neighbours_Å": {"Ga–S": 2.3, "Mg–S": 2.59, "Sn–S": 2.66}, "neighbours": {"Mg": "6 S (4 at 2.59 and 2 at 2.61 Å) [MgS₆ octahedron, angles 87 to 93°]", "Ga": "4 S (2 at 2.30 and 2 at 2.34 Å) [GaS₄ tetrahedron, angles 104 to 112°]", "Sn": "6 S (2 at 2.66 and 4 at 2.67 Å) [SnS₆ octahedron]", "S1": "1 Ga at 2.34 Å, 1 Mg at 2.61 Å and 2 Sn at 2.67 Å", "S2": "1 Ga at 2.30 Å, 2 Mg at 2.59 Å and 1 Sn at 2.66 Å"}, "shortest_distances_of_other_pairs_Å": {"Sn–Sn": 3.69, "Mg–Sn": 3.75, "Mg–Mg": 3.77}, "lowest_mixture_of_other_formulas": [{"formula": "MgGa2S4", "space_group": "C2/c", "share_of_atoms": 0.5, "formation_energy_eV_per_atom": -1.083, "structure_is_from": "the Materials Project"}, {"formula": "Sn2S3", "space_group": "Pnma", "share_of_atoms": 0.357, "formation_energy_eV_per_atom": -0.491, "structure_is_from": "the Materials Project"}, {"formula": "MgS", "space_group": "Fm-3m", "share_of_atoms": 0.143, "formation_energy_eV_per_atom": -1.677, "structure_is_from": "the Materials Project"}], "energy_above_that_mixture_meV_per_atom": 94}, "notes_on_the_results": {"notes": ["Through its 6 S, Mg shares edges with 2 Mg and 4 Sn, and corners with 6 Ga. Through its 4 S, Ga shares corners with 6 Mg and 6 Sn. Through its 6 S, Sn shares edges with 4 Mg and 2 Sn, and corners with 6 Ga.", "The formation energy is relative to hcp Mg, α-Ga, grey Sn and orthorhombic S₈.", "No lower state came from starting with parallel or opposed spins.", "Its electrons could fill whole bands, but these overlap the next by at least 1.92 eV."]}, "run_times": {"relaxation_and_ground_state": ["The learned potential PET-MAD, first guess at the structure, which DFT may not use (14 atoms): 12 s on 4 vCPUs (AMD EPYC).", "r²SCAN single point, 3 runs (14 atoms): from 10 s (5×5×5 k-mesh, light settings) to 12 s (3×3×3 k-mesh, spin-polarised) on 4 vCPUs (AMD EPYC), summing to 33 s.", "r²SCAN single point, 8 runs: from 8 s (14 atoms, 300 k-points) to 20 s (28 atoms, 64 k-points, spin-polarised, light settings) on 16 vCPUs (AMD EPYC), summing to 1.7 min.", "r²SCAN relaxation (14 atoms, 5×5×5 k-mesh, 5 steps): 9 s on 16 vCPUs (AMD EPYC).", "r²SCAN single point with band energies (14 atoms, 144 k-points, bands at 153 k-points): 13 s on 16 vCPUs (AMD EPYC).", "r²SCAN single point with density of states (14 atoms, 4×4×4 k-mesh, 8×8×8 k-mesh for the density of states): 10 s on 16 vCPUs (AMD EPYC).", "r²SCAN+SOC single point with density of states (14 atoms, 4×4×4 k-mesh, 8×8×8 k-mesh for the density of states): 29 s on 16 vCPUs (AMD EPYC).", "Together these used 47 vCPU-minutes."]}}